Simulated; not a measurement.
{"formula": "K2Ca3Si3O10", "space_group": "P-1", "property": "spin–orbit splittings at the band edges", "method": {"name": "r²SCAN with spin–orbit coupling", "program": "dft", "known_error": "In our tests on 11 semiconductors with no atom heavier than tellurium, r²SCAN's split-off energies were typically 5% under the measured ones (in Carrier and Wei, arXiv:cond-mat/0403409), while its gaps are usually too narrow, and its spin splittings have had only one test against measurement (Sakano et al., arXiv:1205.3005)."}, "notes": ["The bands, and so the gap, were made self-consistent with spin–orbit coupling, with no atom moved.", "The crystal has an inversion, which with time reversal keeps every level twofold, so no band's spins are split.", "Coordinates of k are in the reciprocal axes of the conventional cell.", "The remaining notes are on the crystal's structure and ground state.", "The gap in r²SCAN is typically 20 to 30% too narrow, by our tests."], "values": {"r²SCAN_gap_without_the_coupling_eV": 4.83, "r²SCAN_gap_with_the_coupling_eV": 4.83, "valence_top_at": "zone-boundary point k = (0, 0.5, 0.5)", "conduction_bottom_at": "Γ", "valence_spin_splitting_meV": 0, "valence_spin_splitting_coefficient_α_eV_Å": 0, "conduction_spin_splitting_meV": 0, "conduction_spin_splitting_coefficient_α_eV_Å": 0}, "structure": {"cell": {"a": 5.665, "b": 7.39, "c": 11.895, "alpha": 85.73, "beta": 80.53, "gamma": 88.41}, "sites": [["K", "2i", 0.1687, 0.4411, 0.3507], ["K", "2i", 0.2787, 0.5401, 0.875], ["Ca", "2i", 0.1726, 0.9713, 0.3609], ["Ca", "2i", 0.2093, 0.7447, 0.1251], ["Ca", "2i", 0.2696, 0.0039, 0.8427], ["Si", "2i", 0.2468, 0.2291, 0.0796], ["Si", "2i", 0.3406, 0.313, 0.6498], ["Si", "2i", 0.362, 0.7548, 0.59], ["O", "2i", 0.0812, 0.2386, 0.7043], ["O", "2i", 0.1068, 0.2164, 0.9697], ["O", "2i", 0.12, 0.8316, 0.5499], ["O", "2i", 0.1294, 0.07, 0.1751], ["O", "2i", 0.2123, 0.4333, 0.125], ["O", "2i", 0.3247, 0.537, 0.6356], ["O", "2i", 0.4198, 0.2457, 0.5208], ["O", "2i", 0.4647, 0.8537, 0.6862], ["O", "2i", 0.4641, 0.7504, 0.2693], ["O", "2i", 0.4666, 0.8113, 0.9604]], "relaxed_in": "r²SCAN", "starting_structure": "a measured one from the Crystallography Open Database"}, "ground_state": {"method": "r²SCAN", "program": "dft", "energy_above_hull_meV_per_atom": 0, "magnetic_order": "none"}, "notes_on_the_results": {"notes": ["Without the coupling, neither edge is a threefold level that lies clear of the other bands, so no split-off energy is given."]}, "run_times": {"this_property": ["r²SCAN+SOC single point with band energies (36 atoms, 24 k-points, with a search for the band edges over many further k-points): 57 s on 16 vCPUs (AMD EPYC)."]}}